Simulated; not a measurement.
{"formula": "La2O2Te", "space_group": "P6_3/mmc", "property": "band gap under pressure", "method": {"name": "r²SCAN, from cells of slightly less and more volume with the shape and atoms relaxed, at 0 K", "program": "dft", "known_error": "In our tests of r²SCAN on nine mostly stiff crystals without moments, the gap's dE/d ln V was on average 1.0 eV from the measured one and its dE/dP 7 meV per GPa, though a soft crystal's error per GPa can be many times that."}, "notes": ["The slopes leave out spin–orbit coupling, which can change them.", "The remaining notes are on the crystal's structure and ground state.", "The gap in r²SCAN is typically 20 to 30% too narrow, by our tests.", "With spin–orbit coupling a gap in r²SCAN is usually too narrow, so it needn't be nearer the real one than the gap without."], "caution": "Some of these results are doubtful; see the notes after them.", "structure": {"cell": {"a": 4.151, "c": 15.225}, "sites": [["La", "4f", "1/3", "2/3", 0.0985], ["O", "4f", "1/3", "2/3", 0.5585], ["Te", "2b", 0, 0, 0.25]], "relaxed_in": "r²SCAN", "starting_structure": "a guess, made by putting other elements into another crystal's structure, and relaxing or resizing it with learned potentials"}, "values": {"gap_slope_with_pressure_meV_per_GPa": 6.1, "gap_slope_with_log_volume_eV": -0.53, "least_direct_gap_slope_with_log_volume_eV": -0.53, "hydrostatic_bulk_modulus_GPa": 85.8}, "ground_state": {"method": "r²SCAN", "program": "dft", "energy_above_hull_meV_per_atom": 115, "band_gap_eV": 1.42, "band_gap_with_spin_orbit_eV": 1.17, "magnetic_order": "none"}, "notes_on_the_results": {"notes": ["With 2% less and more volume (steps of 0.02 in ln V), and the shape and atoms relaxed, the pressure changes by +1.80 and −1.63 GPa, which is a bulk modulus of 85.8 GPa. Each 1% of volume changes a by 0.38% and c by 0.24%.", "The r²SCAN gap changes by +8 meV when squeezed and by −13 meV when stretched, so dE/d ln V is −0.53 eV and dE/dP is 6.1 meV per GPa. The two sides differ, so that slope is rough.", "The gap stays direct, so the least direct gap has nearly the same slope.", "A slope of under 1 eV in the volume is within the method's error, so even its sign is unsure.", "The remaining notes are on the crystal's structure and ground state.", "The crystal lies 115 meV per atom above another structure of this formula, a measured one (COD 1522145) in space group I4/mmm."]}, "run_times": {"this_property": ["r²SCAN relaxation in a fixed cell, 5 runs (10 atoms, 243 k-points): from 6 s (3 steps) to 17 s (4 steps) on 16 vCPUs, summing to 53 s.", "r²SCAN single point with band energies, 3 runs (10 atoms, 72 k-points, bands at 26 k-points): 14 s each on 4 vCPUs (Intel Xeon), summing to 42 s.", "Together these used 17 vCPU-minutes."]}}